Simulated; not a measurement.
{"formula": "BiMg2O2(PO4)", "space_group": "Pnma", "property": "point defect", "of": {"defect": "O vacancy", "site": ["O", "8d", 0.0045, 0.5019, 0.8281]}, "method": {"name": "DD-RSH-CAM supercell at one k-point, with the atoms held where r²SCAN left them after a search in PBEsol, and corrected for its size", "program": "VASP 6.6.1, with our DFT code for the band gap and the permittivities, and pydefect 0.10.1 for the correction", "known_error": "Seven anion vacancies' levels were 0.2 eV from measured ones on average."}, "notes": ["In our tests on nine oxides of Zn, Cd or main-group metals, DD-RSH-CAM's gap was always wider than the measured one, by 0.7 eV on average. So this gap may be too wide, and levels may lie nearer one edge or both than is given.", "The remaining notes are on the crystal's structure and ground state.", "With spin–orbit coupling a gap in r²SCAN is usually too narrow, so it needn't be nearer the real one than the gap without."], "caution": "Some of these results are doubtful; see the notes after them.", "structure": {"cell": {"a": 11.901, "b": 5.286, "c": 7.808}, "sites": [["Bi", "4c", 0.0971, 0.25, 0.0088], ["Mg", "4c", 0.4011, 0.25, 0.1906], ["Mg", "4c", 0.4058, 0.25, 0.7984], ["P", "4c", 0.1983, 0.25, 0.4823], ["O", "4c", 0.2551, 0.25, 0.3068], ["O", "4c", 0.284, 0.25, 0.6274], ["O", "8d", 0.0045, 0.5019, 0.8281], ["O", "8d", 0.1245, 0.0077, 0.4946]], "relaxed_in": "r²SCAN", "starting_structure": "a calculated one from the Materials Project"}, "values": {"host_band_gap_eV": 6.56, "stable_charges": [2, 0], "further_charges_may_be_stable": true, "transition_levels": [{"charges": "+2/0", "above_valence_band_eV": 3.67, "below_conduction_band_eV": 2.89}]}, "ground_state": {"method": "r²SCAN", "program": "our DFT code", "energy_above_hull_meV_per_atom": 0, "magnetic_order": "none"}, "notes_on_the_results": {"notes": ["Charges from +2 to 0 were calculated, in a supercell of 80 atoms whose images lie 9.4 Å apart. There, at one mean-value k-point, away from Γ, VASP relaxed eight defect structures with PBEsol, and then, with r²SCAN, the best at each charge that the defect held. A relaxation stops, often at its first step in the second functional, once it is predicted to gain under 4 meV more in the first or 8 meV in the second, and that gain is counted. One that runs out of steps may have up to 50 meV left. The size correction (after Kumagai and Oba) uses a static permittivity of 7.6 to 16.2 by axis. Of three sites it is on the one that is lowest at a charge of +2, by 2.41 and 2.50 eV in PBEsol. Its other charges were started only there, and on another site its levels may differ. Of the four sites that O has, only three were calculated.", "VASP then ran DD-RSH-CAM on three of the defect's structures and on the perfect cell, with the atoms held. Those are the states that were stable in r²SCAN or might become so, and the hybrid hasn't tested any other charge. The valence-band top is the perfect cell's highest level, moved by r²SCAN's step from its k-point to the true top, and the gap of 6.6 eV is DD-RSH-CAM's by our DFT code. These values leave out spin–orbit coupling, which narrows the ground state's gap by 0.45 eV. DD-RSH-CAM's share of exact exchange falls from 100% at short range to 30% at long range, which is the inverse of the crystal's electronic permittivity, and is half way between at 0.3 Å.", "As the Fermi level rises through the gap, the defect's charge goes from +2 to 0. (+2/0) lies 3.67 eV above the valence-band top and 2.89 eV below the conduction-band bottom. It takes more than one electron at once (negative U), and there the charge +1 lies 0.15 eV higher. No negative state was found to be stable in the gap.", "Counting from the valence-band top, the study from r²SCAN's energies, in HSE06's gap of 5.1 eV, has (+2/0) at 2.76 eV. That puts (+2/0) 2.32 eV below HSE06's conduction-band bottom.", "At a charge of +2, its 2 nearest Mg (at first 2.03 Å away) move by 0.2 to 0.4 Å outwards, and its 2 nearest Bi (at first 2.19 to 2.23 Å away) move about 0.3 Å outwards. At a charge of 0, its 2 nearest Mg (at first 2.03 Å away) move about 0.35 Å outwards, and its 2 nearest Bi (at first 2.19 to 2.23 Å away) move about 0.2 Å inwards.", "No run was made at a negative charge, since the search stops where PBEsol shows no level of the defect's own for more electrons, so such a state isn't ruled out.", "The remaining notes are on the crystal's structure and ground state.", "The ground state's band edges weren't searched for again with spin–orbit coupling, so its gap with that may be too wide.", "Without spin–orbit coupling, a wide gap in r²SCAN of an oxide of Bi is typically within about 10% of the measured edge of absorption."]}, "run_times": {"this_property": ["Our DFT code, r²SCAN DFPT permittivity and Born charges with their ground state (40 atoms, 24 k-points, further k-points of its own for the field's response): 60 s on 16 vCPUs (AMD EPYC).", "Our DFT code, RPA@r²SCAN dielectric matrix at one q-point with its ground state (40 atoms, 2 k-points, 2,049 empty bands, 150 eV screening cutoff): 2.9 min on 16 vCPUs (Intel Xeon).", "Our DFT code, DD-RSH-CAM single point (40 atoms, 18 k-points): 2.9 min on 16 vCPUs (Intel Xeon).", "Our DFT code, DD-RSH-CAM's screened stand-in single point with band energies (40 atoms, 18 k-points, bands at 3 k-points): 4.4 min on 16 vCPUs (Intel Xeon).", "Our DFT code, r²SCAN single point (40 atoms, 24 k-points): 18 s on 4 vCPUs (AMD EPYC).", "Our DFT code, HSE06 single point with band energies (40 atoms, 18 k-points, bands at 3 k-points): 3.0 min on 16 vCPUs (AMD EPYC).", "Our DFT code, r²SCAN single point with band energies (40 atoms, 54 k-points, bands at 4 k-points): 22 s on 16 vCPUs (Intel Xeon).", "Our DFT code, r²SCAN DFPT Γ-point phonons, permittivity and Born charges with their ground state (40 atoms, 24 k-points, further k-points of its own for the field's response): 3.3 min on 16 vCPUs (AMD EPYC).", "pydefect, finite-size charge corrections, 10 runs: 1 to 4 s each on 4 vCPUs, summing to 19 s.", "Its runs, timed or not, include those on the perfect crystal, and the semilocal search for the defect's structures."]}}